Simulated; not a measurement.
{"formula": "MoN", "space_group": "P-6m2", "property": "dilute substitutional solute", "of": {"solute": "Pt"}, "method": {"name": "r²SCAN supercell, relaxed in a fixed cell and corrected for its strain", "program": "dft", "known_error": "In pure non-magnetic metals, plain r²SCAN missed 22 measured heats of solution by 0.13 eV on average and up to 0.5, 32 changes of volume by 0.6 Å³ and up to 3.8, with transition metals' the worst, and 18 bindings with a vacancy by 0.07 eV and up to 0.2, and all three heats at saturation were 0.3 to 0.7 eV too high; no compound was checked."}, "notes": ["One atom of Pt took the place of one of Mo or N in a supercell of 64 atoms that repeats every 9.5 Å, and the atoms were relaxed in the fixed cell. Each of two unlike sites was calculated."], "caution": "The crystal's structure or ground state is in some doubt; see the notes after the results.", "structure": {"cell": {"a": 2.862, "c": 2.84}, "sites": [["Mo", "1a", 0, 0, 0], ["N", "1d", "1/3", "2/3", 0.5]], "relaxed_in": "r²SCAN", "starting_structure": "a calculated one from the Open Quantum Materials Database"}, "values": {"replaces": "Mo", "heat_of_solution_from_its_element_eV": 2.73, "chemical_potential_of_the_replaced_atom_for_that_heat_from_its_element_eV": 0.0, "heat_of_solution_at_saturation_eV": 3.43, "change_of_volume_Å3_per_solute_atom": 4.1}, "ground_state": {"method": "r²SCAN", "program": "dft", "energy_above_hull_meV_per_atom": 140, "magnetic_order": "none"}, "notes_on_the_results": {"notes": ["Its heat of solution on Mo is 2.73 eV, counted from fcc Pt (space group Fm-3m). By these energies the host lies above a mixture of other phases, and so can't grow in equilibrium. The conditions that those would set stand in for its growth, with a chemical potential, counted from the element at 0 K, of 0.00 eV for Mo. The heat would be 2.95 eV on N. At saturation the heat on Mo is 3.43 eV, with chemical potentials, counted from the elements at 0 K, of −0.70 eV for Pt and 0.00 eV for Mo, in equilibrium with elemental Mo and solid MoPt from the Materials Project. The higher the heat at saturation, the less dissolves. The host lies 140 meV per atom above its competing phases of other formulas, and is taken as level with them for the chemical potentials, which is a convention: setting them by the host and some of those phases could move a heat by many times that much.", "With the Pt on Mo, relaxing moves the nearest atoms: 6 N by 0.18 Å outwards. The Pt ends 0.19 Å off the site, and as nearest neighbours has 6 N at 2.23 to 2.44 Å. By the cell's stress and the host's bulk modulus, each atom of Pt would swell the crystal by 4.1 Å³, or 40% of a mean atom's volume. For the fixed cell's strain, 0.02 eV has been taken off its energy there. The Pt has next to no moment.", "On N the Pt would change the volume by +16.1 Å³, and has 6 Mo at 2.42 Å.", "No site between the atoms was calculated. Each cell was relaxed again after the Pt had been pushed 0.3 Å off its place, so that no symmetry could hold it. That gained no more than 0.02 eV. A lower form may still have been missed. Zero-point motion and the entropy of vibrations are left out.", "The remaining notes are on the crystal's structure and ground state.", "Another structure of this formula, a measured one (COD 1532798) in space group P6_3mc, lies 107 meV per atom below the crystal."]}, "run_times": {"this_property": ["Choice of a supercell: 4 s on 16 vCPUs (AMD EPYC).", "r²SCAN single point (2 atoms, 6,912 k-points): 7 s on 4 vCPUs (Intel Xeon 6975P-C).", "r²SCAN single point, 2 runs (2 atoms, 6,912 k-points): 12 to 14 s each on 4 vCPUs (AMD EPYC).", "r²SCAN single point, 4 runs (64 atoms): from 22 s (3×3×3 k-mesh, spin-polarised) to 1.7 min (6×6×6 k-mesh) on 16 vCPUs (AMD EPYC), summing to 4.2 min.", "r²SCAN relaxation in a fixed cell, 6 runs (64 atoms, 3×3×3 k-mesh): from 37 s (4 steps) to 1.7 min (9 steps) on 16 vCPUs (AMD EPYC), summing to 5.8 min.", "Together these used 2.7 vCPU-hours.", "Its runs, timed or not, include those on the perfect crystal, but not any shared ones behind its elements' energies and its competing phases."]}}